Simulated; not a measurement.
{"material": "amorphous Hf₆₄Ti₂₁Al₁₅ oxide", "family": "amorphous high-κ oxides", "design": {"base": "Hf", "second": "Ti", "second_percent": 21, "third": "Al", "third_percent": 15, "fourth": null, "fourth_percent": 0, "nitrogen": 0}, "nominal_atomic_percent": {"Al": 5.13, "Hf": 21.88, "O": 65.81, "Ti": 7.18}, "method": "One cell of this glass, which learned potentials quenched from the melt and DFT then relaxed. One cell's values scatter about the glass's. Springs kept the hot anions from pairing. So fast a quench leaves more disorder than a real glass has, and the composition may really crystallise or unmix. VASP then calculated the cells in r²SCAN+rVV10 at one k-point, without spin. A cell counts as relaxed if no force is over 0.15 eV/Å. A learned potential proposes how the ions follow a strain or a field, and directions in which it slides are pinned. That can leave one cell's modulus a fifth too high. The moduli are Voigt's averages, an upper bound. Neighbours are counted within 1.32 times the cation's usual distance to its three nearest anions, and their means are over the cations. The mean bond length averages each kind of bond's median. The formation energy is from the elements' crystals and molecules, whose runs had their own cutoff and k-meshes, with no correction. The electrons' responses are plain r²SCAN's. The spectrum is of independent electrons on a finer mesh, with the empty bands raised by HSE06's shift. Tauc's line is fitted where α is 30,000 to 200,000 per cm, and no gap is given where it ends well below the cells' lowest transitions. The index is at 633 nm, from ε∞ in a finite field, with that spectrum's dispersion.", "check_against_measurements": {"summary": "Against measurements on dense films and bulk glasses of oxides and oxynitrides, this method's mean error, and its root-mean-square error in a change, were: density 1% low and 5% (45 cases); Young's modulus 18% low and 21% (29 cases); index 1% high and 3% (34 cases); dielectric constant κ 3% low and 37% (76 cases); Tauc gap 13% low and 23% (31 cases, and 1 with no value). Over amorphous materials of all sorts, they were 1% high and 2% for 50 bond lengths, and 1% high and 13% for 53 coordination numbers. No formation energy or thermal conductivity was compared.", "properties": {"density": {"bar": "met", "least_change_taken_as_resolved": "12%"}, "Young's modulus": {"bar": "missed, with an error in a change of 21% (23% among films), against a bar of 11% and 64% for predicting no change", "least_change_taken_as_resolved": "26%"}, "refractive index": {"bar": "missed, with an error in a change of 4.1% among films, against a bar of 3.5% and 19% for predicting no change", "least_change_taken_as_resolved": "7%"}, "dielectric constant κ": {"bar": "missed, with an error in a change of 37% (45% among films), against a bar of 15% and 90% for predicting no change", "least_change_taken_as_resolved": "57%"}, "Tauc gap": {"bar": "missed, with an error in a change of 23%, against a bar of 9% and 39% for predicting no change", "least_change_taken_as_resolved": "26%"}, "mean bond length": {"bar": "missed, with an error in a change of 2.7% among films, against a bar of 2% and 22% for predicting no change", "least_change_taken_as_resolved": "4%"}, "mean coordination number": {"bar": "missed, with an error in a change of 13% (15% among films), against a bar of 10% and 69% for predicting no change", "least_change_taken_as_resolved": "17%"}}}, "atoms_in_the_cell": {"Al": 6, "Hf": 22, "O": 67, "Ti": 7}, "density_g_per_cm3": 7.594, "youngs_modulus_gpa": 145.538, "mean_coordination": 5.943, "mean_bond_length_angstrom": 2.043, "formation_energy_ev_per_atom": -3.556, "bulk_modulus_gpa": 133.515, "shear_modulus_gpa": 55.198, "failures": [], "structure_from_the_learned_potential": {"cubic_cell_side_angstrom": 10.664, "positions_angstrom": {"Al": [[8.499, 4.304, 8.79], [1.282, 4.624, 5.297], [9.688, 3.806, 0.942], [9.401, 10.093, 7.333], [7.778, 8.48, 5.735], [1.473, 8.152, 0.605]], "Hf": [[9.651, 7.156, 10.286], [8.144, 9.808, 3.011], [5.062, 1.187, 1.892], [0.189, 0.208, 0.966], [0.236, 8.979, 4.606], [1.227, 5.716, 2.28], [2.734, 10.648, 6.115], [8.158, 0.876, 10.21], [3.664, 2.975, 6.937], [6.696, 4.981, 5.929], [6.242, 7.217, 3.668], [2.454, 3.734, 10.575], [1.564, 8.008, 7.67], [0.41, 1.828, 8.496], [3.324, 6.657, 5.426], [5.423, 2.623, 9.722], [4.712, 4.67, 2.581], [3.183, 10.263, 9.826], [7.652, 2.92, 3.344], [5.992, 10.261, 7.999], [3.792, 8.872, 2.191], [6.123, 8.379, 0.101]], "O": [[8.24, 7.643, 3.243], [0.143, 7.179, 3.629], [8.983, 9.642, 4.909], [2.148, 5.662, 4.127], [3.824, 2.16, 0.607], [9.495, 1.016, 6.5], [4.279, 10.615, 3.367], [10.311, 7.128, 8.408], [4.836, 8.898, 9.049], [8.255, 5.343, 7.384], [5.77, 6.455, 9.755], [2.461, 9.864, 7.908], [6.223, 8.779, 2.129], [7.823, 9.27, 7.302], [2.18, 9.799, 1.038], [2.28, 8.171, 9.648], [7.925, 3.804, 1.533], [9.652, 0.186, 8.927], [7.794, 7.15, 0.317], [0.607, 6.553, 0.523], [4.263, 7.766, 3.876], [4.076, 1.453, 5.592], [9.174, 5.02, 10.242], [6.674, 0.775, 6.197], [5.311, 4.196, 0.579], [9.393, 2.041, 3.382], [1.185, 1.444, 2.168], [2.834, 4.544, 6.202], [2.959, 4.716, 1.791], [3.473, 7.034, 7.489], [1.223, 3.044, 4.528], [1.057, 3.503, 9.141], [4.557, 0.854, 8.81], [9.208, 7.315, 5.677], [2.188, 7.586, 2.141], [6.032, 6.049, 1.993], [0.123, 9.203, 6.772], [2.986, 5.566, 9.909], [7.715, 3.163, 5.468], [4.669, 10.216, 0.707], [1.123, 6.319, 6.498], [6.486, 1.605, 0.513], [5.522, 3.763, 6.929], [10.351, 9.922, 2.853], [7.544, 5.154, 4.032], [5.488, 2.928, 3.067], [9.862, 5.107, 2.475], [6.877, 0.867, 3.269], [10.544, 8.901, 0.169], [1.922, 1.665, 7.127], [7.013, 1.499, 8.526], [7.101, 9.822, 9.738], [2.227, 8.486, 5.56], [6.606, 9.23, 4.538], [1.269, 0.131, 4.733], [4.235, 7.7, 0.608], [0.786, 3.981, 1.074], [3.73, 3.317, 8.908], [1.457, 0.804, 9.938], [9.741, 2.06, 0.2], [8.672, 10.511, 1.17], [6.641, 7.048, 5.756], [10.142, 4.938, 5.297], [4.718, 9.781, 6.276], [4.994, 5.463, 4.562], [9.219, 2.907, 8.098], [6.935, 4.002, 9.47]], "Ti": [[5.513, 0.12, 4.928], [9.922, 6.129, 6.754], [6.803, 5.251, 0.305], [0.493, 1.623, 3.781], [8.032, 1.972, 6.825], [3.948, 6.921, 9.407], [9.284, 6.137, 3.829]]}}, "structure_relaxed_by_dft": {"cubic_cell_side_angstrom": 10.632, "positions_angstrom": {"Al": [[8.48, 4.303, 8.782], [1.294, 4.631, 5.302], [9.648, 3.804, 0.942], [9.381, 10.076, 7.262], [7.757, 8.448, 5.732], [1.456, 8.149, 0.613]], "Hf": [[9.621, 7.151, 10.243], [8.133, 9.784, 3.013], [5.03, 1.189, 1.865], [0.19, 0.226, 0.966], [0.255, 8.938, 4.588], [1.212, 5.69, 2.272], [2.748, 10.601, 6.08], [8.129, 0.866, 10.171], [3.65, 2.947, 6.922], [6.662, 4.953, 5.925], [6.236, 7.188, 3.668], [2.425, 3.715, 10.515], [1.574, 7.981, 7.651], [0.397, 1.822, 8.424], [3.327, 6.633, 5.418], [5.413, 2.627, 9.669], [4.651, 4.667, 2.592], [3.173, 10.253, 9.789], [7.61, 2.919, 3.326], [5.97, 10.222, 7.968], [3.78, 8.842, 2.195], [6.096, 8.353, 0.108]], "O": [[8.234, 7.625, 3.245], [0.159, 7.113, 3.642], [8.972, 9.622, 4.922], [2.191, 5.613, 4.092], [3.786, 2.128, 0.58], [9.497, 1.052, 6.462], [4.263, 10.582, 3.361], [10.318, 7.107, 8.371], [4.811, 8.877, 9.027], [8.228, 5.328, 7.368], [5.737, 6.434, 9.738], [2.459, 9.839, 7.877], [6.202, 8.737, 2.131], [7.804, 9.248, 7.292], [2.175, 9.792, 1.028], [2.264, 8.16, 9.625], [7.874, 3.824, 1.517], [9.61, 0.2, 8.866], [7.768, 7.123, 0.325], [0.596, 6.556, 0.54], [4.258, 7.718, 3.862], [4.103, 1.443, 5.571], [9.183, 5.021, 10.211], [6.685, 0.762, 6.169], [5.272, 4.171, 0.592], [9.342, 2.006, 3.348], [1.188, 1.444, 2.193], [2.858, 4.534, 6.189], [2.939, 4.732, 1.725], [3.473, 7.024, 7.463], [1.206, 3.046, 4.539], [1.03, 3.51, 9.06], [4.532, 0.865, 8.748], [9.179, 7.283, 5.664], [2.152, 7.602, 2.169], [5.99, 6.022, 2.0], [0.142, 9.177, 6.744], [2.934, 5.556, 9.849], [7.675, 3.151, 5.428], [4.67, 10.168, 0.7], [1.142, 6.287, 6.456], [6.461, 1.605, 0.503], [5.547, 3.691, 6.962], [10.324, 9.857, 2.839], [7.52, 5.142, 4.027], [5.462, 2.929, 3.043], [9.827, 5.051, 2.489], [6.841, 0.86, 3.266], [10.505, 8.9, 0.152], [1.938, 1.657, 7.081], [6.983, 1.49, 8.492], [7.072, 9.793, 9.713], [2.228, 8.461, 5.529], [6.6, 9.193, 4.53], [1.267, 0.124, 4.714], [4.205, 7.666, 0.619], [0.772, 3.963, 1.061], [3.711, 3.318, 8.881], [1.436, 0.83, 9.891], [9.695, 2.058, 0.22], [8.64, 10.476, 1.173], [6.623, 7.022, 5.758], [10.113, 4.909, 5.3], [4.72, 9.734, 6.25], [4.994, 5.421, 4.576], [9.174, 2.898, 8.086], [6.926, 4.003, 9.466]], "Ti": [[5.513, 0.123, 4.89], [9.892, 6.098, 6.744], [6.769, 5.224, 0.347], [0.481, 1.622, 3.795], [8.003, 1.976, 6.799], [3.929, 6.901, 9.389], [9.254, 6.108, 3.829]]}}, "run_times": ["melt and quench on the learned potential PET-MAD-S 1.6 (with VASP's single points, to correct its pressure), 6 runs (97 to 102 atoms): 5,821 to 11,914 s each on 4 vCPUs (AMD EPYC).", "r²SCAN+rVV10 relaxation in VASP, 6 runs (97 to 102 atoms): 461 to 1,060 s each on 16 vCPUs (AMD EPYC, Intel Xeon).", "r²SCAN response to a field in VASP, 4 runs (97 to 102 atoms): 1,407 to 2,417 s each on 16 vCPUs (AMD EPYC, Intel Xeon).", "r²SCAN+rVV10 force constants in VASP, 4 runs (97 to 102 atoms): 495 to 1,879 s each on 16 vCPUs (AMD EPYC, Intel Xeon).", "r²SCAN+rVV10 elastic constants in VASP, 6 runs (97 to 102 atoms): 946 to 1,808 s each on 16 vCPUs (AMD EPYC, Intel Xeon).", "HSE06 levels in VASP, 4 runs (97 to 102 atoms): 224 to 347 s each on 16 vCPUs (AMD EPYC, Intel Xeon).", "r²SCAN optical spectrum in VASP, 4 runs (97 to 102 atoms): 507 to 800 s each on 16 vCPUs (AMD EPYC, Intel Xeon)."]}